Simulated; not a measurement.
{"formula": "LaFe2Ga2C", "space_group": "P4/mmm", "property": "Bader charges", "method": {"name": "r²SCAN, with Bader's analysis of the density", "program": "our DFT code", "known_error": "In our tests on over 100 crystals, our DFT code's and VASP's mean charges of an element differed by 0.01 e in the median, and by about 0.3 e at most, in perchlorates, where our DFT code's match a calculation with all the electrons."}, "notes": ["A Bader charge is not an oxidation state: in a salt it's usually smaller, and in an alloy it also counts how the atoms share the space.", "Our own script averages the atoms' charges, and gives any maximum of the density on a bond between two like atoms of a non-metal or metalloid to those atoms.", "Electrons between the atoms, as in an electride, count as an atom's unless the density has a maximum there.", "The remaining notes are on the crystal's structure and ground state.", "r²SCAN puts the magnetic metals Cr, Fe and Co too low in energy beside many of their compounds, so one that has been made can seem unstable, most of all where that element is among its competing phases.", "r²SCAN can give a metal moments that are too large, or that the real one lacks, and can choose the wrong order."], "values": {"mean_charges_e": {"La": 1.44, "Fe": 0.33, "Ga": -0.39, "C": -1.31}, "mean_basin_volumes_Å3": {"La": 20.8, "Fe": 11.9, "Ga": 17.7, "C": 11.7}}, "structure": {"cell": {"a": 4.028, "c": 5.648}, "sites": [["La", "1a", 0, 0, 0], ["Fe", "2e", 0, 0.5, 0.5], ["Ga", "2h", 0.5, 0.5, 0.2384], ["C", "1b", 0, 0, 0.5]], "relaxed_in": "r²SCAN", "starting_structure": "a calculated one from the Alexandria database"}, "ground_state": {"method": "r²SCAN", "program": "our DFT code", "energy_above_hull_meV_per_atom": 174, "magnetic_order": "antiferromagnetic"}, "run_times": {"this_property": ["Our DFT code, r²SCAN single point with Bader charges (12 atoms, 432 k-points, spin-polarised): 16 s on 16 vCPUs (AMD EPYC)."]}}